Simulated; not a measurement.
{"formula": "BaAg2SiTe3Se", "space_group": "Cm", "property": "infrared spectrum", "method": {"name": "r²SCAN+rVV10, from the harmonic vibrations at Γ and the Born charges, with the response to a field in r²SCAN", "program": "dft", "known_error": "In our tests of r²SCAN on 200 measured infrared and Raman lines of 41 crystals, half of the frequencies were within 1.6% and nine in ten within 7%, soft ones worst, but no intensity was compared with a measurement."}, "notes": ["By symmetry, the optical modes are 12A′ + 9A″, seen in both Raman and infrared spectra.", "Only a few kinds of bond are examined in naming a mode's motion, so it may also stretch others.", "The lines are at their harmonic, transverse frequencies. Stability away from Γ wasn't calculated. Intensities are areas, averaged over directions and for a mole of the formula as it's written. A relative one has the largest as 100. Brackets give the direction of the field that is absorbed. Only the main shares of the kinetic energy are given.", "The values leave out spin–orbit coupling.", "The remaining notes are on the crystal's structure and ground state.", "r²SCAN+rVV10 puts Cu's and Ag's filled d levels too high, so such a compound's gap is typically 0.6 to 1.1 eV too narrow, and can close."], "caution": "Some of these results are doubtful; see the notes after them.", "values": {"infrared_active_lines": 21, "strongest_line_cm-1": 400, "its_intensity_km_per_mol": 320, "total_intensity_km_per_mol": 1302, "highest_polar_longitudinal_frequency_cm-1": 411, "lines": [{"frequency_cm-1": 7, "symmetry": "A″ (∥ b)", "relative_intensity": 0, "raman_active": true, "kinetic_energy": "Ag 96%"}, {"frequency_cm-1": 19, "symmetry": "A″ (∥ b)", "relative_intensity": 0, "raman_active": true, "kinetic_energy": "Te 43%, Ag 32%, Ba 23%"}, {"frequency_cm-1": 26, "symmetry": "A′ (⊥ b)", "relative_intensity": 0, "raman_active": true, "kinetic_energy": "Ba 33%, Te 33%, Ag 21%"}, {"frequency_cm-1": 46, "symmetry": "A′ (⊥ b)", "relative_intensity": 0, "raman_active": true, "kinetic_energy": "Ag 65%, Ba 22%"}, {"frequency_cm-1": 64, "symmetry": "A″ (∥ b)", "relative_intensity": 2, "raman_active": true, "kinetic_energy": "Ag 50%, Te 44%"}, {"frequency_cm-1": 66, "symmetry": "A′ (⊥ b)", "relative_intensity": 0, "raman_active": true, "kinetic_energy": "Ag 70%, Te 18%"}, {"frequency_cm-1": 77, "symmetry": "A′ (⊥ b)", "relative_intensity": 23, "raman_active": true, "kinetic_energy": "Ba 38%, Se 29%, Te 17%"}, {"frequency_cm-1": 93, "symmetry": "A′ (⊥ b)", "relative_intensity": 5, "raman_active": true, "kinetic_energy": "Te 63%, Se 22%"}, {"frequency_cm-1": 97, "symmetry": "A′ (⊥ b)", "relative_intensity": 28, "raman_active": true, "kinetic_energy": "Ba 43%, Te 38%"}, {"frequency_cm-1": 97, "symmetry": "A″ (∥ b)", "relative_intensity": 39, "raman_active": true, "kinetic_energy": "Ba 51%, Te 39%"}, {"frequency_cm-1": 104, "symmetry": "A′ (⊥ b)", "relative_intensity": 3, "raman_active": true, "kinetic_energy": "Ag 43%, Te 31%, Se 22%"}, {"frequency_cm-1": 108, "symmetry": "A″ (∥ b)", "relative_intensity": 0, "raman_active": true, "kinetic_energy": "Te 67%, Se 18%"}, {"frequency_cm-1": 112, "symmetry": "A″ (∥ b)", "relative_intensity": 1, "raman_active": true, "kinetic_energy": "Ag 57%, Te 29%"}, {"frequency_cm-1": 118, "symmetry": "A″ (∥ b)", "relative_intensity": 0, "raman_active": true, "kinetic_energy": "Te 95%"}, {"frequency_cm-1": 130, "symmetry": "A′ (⊥ b)", "relative_intensity": 14, "raman_active": true, "kinetic_energy": "Te 65%, Se 16%"}, {"frequency_cm-1": 145, "symmetry": "A″ (∥ b)", "relative_intensity": 15, "raman_active": true, "kinetic_energy": "Se 57%, Te 24%, Ag 17%"}, {"frequency_cm-1": 148, "symmetry": "A′ (⊥ b)", "relative_intensity": 11, "raman_active": true, "kinetic_energy": "Te 64%, Ag 32%"}, {"frequency_cm-1": 175, "symmetry": "A′ (⊥ b)", "relative_intensity": 0, "raman_active": true, "kinetic_energy": "Te 55%, Se 41%"}, {"frequency_cm-1": 348, "symmetry": "A′ (⊥ b)", "relative_intensity": 86, "raman_active": true, "kinetic_energy": "Si 89%"}, {"frequency_cm-1": 354, "symmetry": "A″ (∥ b)", "relative_intensity": 75, "raman_active": true, "kinetic_energy": "Si 88%"}, {"frequency_cm-1": 400, "symmetry": "A′ (⊥ b)", "relative_intensity": 100, "raman_active": true, "kinetic_energy": "Si 82%, Se 16%", "motion": "stretches Si–Se"}]}, "structure": {"cell": {"a": 8.71, "b": 10.627, "c": 6.682, "beta": 129}, "sites": [["Ag", "4b", 0, 0.2455, 0], ["Ba", "2a", 0.4704, 0, 0.4631], ["Si", "2a", 0.9923, 0, 0.5172], ["Te", "2a", 0.6442, 0, 0.1039], ["Te", "4b", 0.1497, 0.1951, 0.5064], ["Se", "2a", 0.0096, 0, 0.8706]], "relaxed_in": "r²SCAN+rVV10", "starting_structure": "a calculated one from the Open Quantum Materials Database"}, "ground_state": {"method": "r²SCAN+rVV10", "program": "dft", "energy_above_hull_meV_per_atom": 38, "magnetic_order": "none"}, "notes_on_the_results": {"notes": ["The second strongest line, at 348 cm⁻¹, is 86% as strong as the strongest, so a small error could make them change places.", "The Born charges, as means over directions and each element's atoms, are 1.19 for Ag, 2.75 for Ba, 2.45 for Si, −1.81 for Te and −2.16 for Se. A line's dipole needn't follow from the mean Born charges, since their principal values run from 0.47 to 1.67 for Ag, from −2.35 to −1.40 for Te and from −2.88 to −1.71 for Se.", "The lowest vibration at Γ, at 7 cm⁻¹, is too near zero to tell whether the crystal would distort."]}, "run_times": {"this_property": ["r²SCAN+rVV10 finite-difference Γ-point phonons with their ground state, 2 runs (8 atoms): 6.3 min (168 k-points) and 17 min (648 k-points) on 16 vCPUs (Intel Xeon).", "r²SCAN DFPT permittivity and Born charges with their ground state (8 atoms, 168 k-points, further k-points of its own for the field's response): 3.7 min on 16 vCPUs (Intel Xeon).", "Together these used 7.2 vCPU-hours."]}}